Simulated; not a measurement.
{"formula": "Ba2AgCuTe2F2", "space_group": "P-4m2", "property": "piezoelectric response", "method": {"name": "r²SCAN, from the Berry phases and stresses of strained cells, the Born charges and the vibrations at Γ, at 0 K", "program": "dft", "known_error": "In our tests of r²SCAN on three crystals like wurtzite, d₃₃ was 2 to 20% from the measured one, and a soft crystal's coefficients, or those whose electrons' and atoms' parts largely cancel, can be much further off."}, "notes": ["The coefficients are the independent ones of one domain, in Voigt's notation, with x along a and y in the plane of a and b. e is for a held strain, and d for a free crystal. Both change sign in the inverted crystal.", "The values leave out spin–orbit coupling.", "The remaining notes are on the crystal's structure and ground state.", "r²SCAN puts Cu's and Ag's filled d levels too high, so such a compound's gap is typically 0.6 to 1.1 eV too narrow, and can close.", "With spin–orbit coupling a gap in r²SCAN is usually too narrow, so it needn't be nearer the real one than the gap without."], "caution": "Some of these results are doubtful; see the notes after them.", "structure": {"cell": {"a": 4.499, "c": 9.533}, "sites": [["Ag", "1a", 0, 0, 0], ["Ba", "2g", 0, 0.5, 0.3493], ["Cu", "1b", 0.5, 0.5, 0], ["Te", "2g", 0, 0.5, 0.826], ["F", "1c", 0.5, 0.5, 0.5], ["F", "1d", 0, 0, 0.5]], "relaxed_in": "r²SCAN", "starting_structure": "a calculated one from the Open Quantum Materials Database"}, "values": {"largest_longitudinal_e_C_per_m2": null, "largest_longitudinal_d_pC_per_N": null, "largest_shear_d_pC_per_N": null, "size_of_hydrostatic_d_pC_per_N": null, "largest_longitudinal_g_mV_m_per_N": null, "largest_thickness_coupling_k2_percent": null, "largest_shear_thickness_coupling_k2_percent": null, "largest_clamped_film_e31f_C_per_m2": null, "largest_harvesting_figure_GPa": null, "e_C_per_m2": null, "d_pC_per_N": null}, "ground_state": {"method": "r²SCAN", "program": "dft", "energy_above_hull_meV_per_atom": 22, "magnetic_order": "none"}, "notes_on_the_results": {"notes": ["No reliable coefficients were found. With the atoms free, the lowest eigenvalue of the elastic constants, which counts a shear's constant twice, is −582.2 GPa, and still −124.4 GPa with the vibrations and strains stiffened by their likely error, so in this method the structure is mechanically unstable. The lowest eigenvalue belongs to the strain ε₄, with x along a and y in the plane of a and b. What the strained cells gave in r²SCAN follows. Those numbers are for a cell that is held in this shape, and don't count as results. Elastic constants, with the atoms free and no field: C₁₁ = 91.0, C₁₂ = 28.5, C₁₃ = 38.7, C₃₃ = 52.3, C₄₄ = −291 and C₆₆ = 17.9 GPa. Piezoelectric stress coefficients, with x along a and y in the plane of a and b: e₁₅ = −0.38 and e₃₁ = 0.32 C/m².", "The lowest vibration at Γ, at 8 cm⁻¹, is too near zero to tell whether the crystal would distort."]}, "run_times": {"this_property": ["r²SCAN DFPT Γ-point phonons, permittivity and Born charges with their ground state (8 atoms, 72 k-points, further k-points of its own for the field's response): 52 s on 16 vCPUs (Intel Xeon).", "r²SCAN DFPT Γ-point phonons with their ground state (8 atoms, 294 k-points): 90 s on 16 vCPUs (Intel Xeon).", "r²SCAN single point with Berry-phase polarisation, 5 runs (8 atoms, 256 k-points): 30 to 56 s each on 4 vCPUs (Intel Xeon), summing to 3.4 min.", "Together these used 51 vCPU-minutes."]}}